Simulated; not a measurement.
{"formula": "C7H5CuN3O2", "space_group": "Pnma", "property": "effective masses", "method": {"name": "r²SCAN+rVV10 without spin–orbit coupling or phonons, as the bare bands' conductivity masses, averaged over each edge's carriers at 300 K", "program": "The DFT code and BoltzTraP2 26.3.1"}, "notes": ["A carrier's mass is the harmonic mean over directions.", "The distance to the next band is the least at one k-point, among the states within 0.1 eV of the edge.", "A density-of-states mass is that of one band with both spins which would hold as many carriers.", "The moments are held in their order, which a real crystal may have lost at 300 K. Another order, even of nearly the same energy, can halve or double a heavy mass.", "Values are capped at 50 mₑ. A heavier mass is only rough, and the interpolation's noise can make it far too light.", "The remaining notes are on the crystal's structure and ground state.", "r²SCAN makes azides too stable beside N₂. So an azide can seem stable though the real one would release energy by giving off N₂.", "Without a U, the gap in r²SCAN+rVV10 of a compound with moments on an open d shell can be several times too narrow.", "r²SCAN+rVV10 can choose the wrong magnetic order, or give one to a crystal that really has none."], "caution": "Some of these results are doubtful; see the notes after them.", "values": {"electron_mass_mₑ": 11, "electron_masses_by_direction_mₑ": {"along b": 3.9, "along c": "over 50", "along a": "over 50"}, "electron_density_of_states_mass_mₑ": 9.2, "effective_density_of_conduction_states_at_300_K_per_cm3": 7e+20, "conduction_bottom_at": "Γ", "distance_to_the_next_conduction_band_of_its_spin_eV": 0.0, "distance_to_the_conduction_bottom_of_the_other_spin_eV": 1.62, "hole_mass_mₑ": 10, "hole_masses_by_direction_mₑ": {"along b": 5.1, "along c": 19, "along a": 25}, "hole_density_of_states_mass_mₑ": 4.2, "effective_density_of_valence_states_at_300_K_per_cm3": 2.1e+20, "valence_top_at": "Γ", "distance_to_the_next_valence_band_of_its_spin_eV": 0.0, "distance_to_the_valence_top_of_the_other_spin_eV": 0.27}, "structure": {"cell": {"a": 6.586, "b": 7.018, "c": 16.054}, "sites": [["Cu", "4a", 0, 0, 0], ["C", "4c", 0.0288, 0.25, 0.3944], ["C", "4c", 0.3249, 0.25, 0.0651], ["C", "4c", 0.4022, 0.25, 0.3129], ["C", "8d", 0.1222, 0.0779, 0.3736], ["C", "8d", 0.1917, 0.5781, 0.8328], ["O", "8d", 0.2471, 0.0889, 0.0505], ["N", "4c", 0.2544, 0.25, 0.6759], ["N", "4c", 0.3447, 0.25, 0.6152], ["N", "4c", 0.4465, 0.25, 0.5523], ["H", "4c", 0.5474, 0.25, 0.2813], ["H", "8d", 0.0467, 0.5547, 0.3884], ["H", "8d", 0.1229, 0.055, 0.8137]], "relaxed_in": "r²SCAN+rVV10", "starting_structure": "a measured one from the Crystallography Open Database"}, "ground_state": {"method": "r²SCAN+rVV10", "program": "dft", "energy_above_hull_meV_per_atom": 318, "magnetic_order": "ferromagnetic", "kind_of_order_is_decided_in_this_method": false}, "notes_on_the_results": {"notes": ["Electrons, whose edge lies at Γ: 3.85 mₑ along b, 510 along c and 960 along a, with a harmonic mean of 11.4. Their density-of-states mass, that of one band with both spins which would hold as many carriers as all their valleys do, is 9.22 mₑ. At the edge's own wavevector, the next band of its spin lies 0.01 eV higher. Among the states within 0.1 eV of the edge, that vertical distance falls to zero. The other spin's edge lies about 1.62 eV higher.", "The gap of these bands, 1.37 eV, is well under HSE06's, 3.37, but HSE06 can overstate the gaps of such compounds, so either may be the nearer.", "The remaining notes are on the crystal's structure and ground state.", "Its volume ends 8% smaller than in the measured structure from which it began. The calculation leaves out thermal and zero-point expansion.", "The magnetic order is undecided, since the lowest states are too close to rank with confidence."], "on_the_method": {"known_error": "We have no test on magnets or on bands as narrow as its electrons' and holes', whose masses depend strongly on the functional, and whose real carriers often hop as small polarons."}}, "run_times": {"this_property": ["r²SCAN+rVV10 single point with band energies, 6 runs (72 atoms, 60 k-points, spin-polarised): from 31 s (bands at 1 k-point) to 3.4 min (bands at 320 k-points) on 16 vCPUs (AMD EPYC), summing to 11 min.", "BoltzTraP2, band interpolation and Boltzmann transport (72 atoms, 10 bands, 208 irreducible k-points): 4 s on 4 vCPUs (AMD EPYC).", "Together these used 3.1 vCPU-hours."]}}